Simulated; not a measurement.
{"formula": "Ce3Al", "space_group": "P6_3/mmc", "property": "sound speeds, the Debye temperature, and rough estimates of the thermal conductivity", "method": {"name": "Christoffel's equation for sound, starting from the crystal as relaxed in rVV10", "program": "VASP 6.6.1", "run_in": "rVV10", "by_quantity": ["Debye temperature, longitudinal speed of sound, transverse speed of sound: rVV10, from the elastic constants"], "in_general": "The elastic constants, from strained cells in the ground state's own method, give the speeds and the Debye temperature. Cahill's model gives the conductivity of a glass, and Slack's formula a rough one for the crystal, with no scattering calculated and the anharmonicity guessed from Poisson's ratio. In our test on 51 measured crystals, with r²SCAN's elastic constants, Slack's was typically off by a factor of 2.6, either way. The ground state's own program gives the stresses. Our own scripts fit the elastic constants to them, and apply the published formulas."}, "values": {"longitudinal_sound_speed_of_a_polycrystal_in_km/s": 3.26, "shear_sound_speed_of_a_polycrystal_in_km/s": 1.76, "Debye_mean_of_the_sound_speeds_in_km/s": 1.93, "highest_sound_speed_in_any_direction_in_km/s": 3.67, "lowest_sound_speed_in_any_direction_in_km/s": 1.38, "acoustic_impedance_of_a_polycrystal_in_MRayl": 22.7, "Debye_temperature_from_the_elastic_constants_in_K": 193, "least_lattice_thermal_conductivity_at_300_K_by_Cahill's_model_in_W/(m_K)": 0.41, "lattice_thermal_conductivity_at_300_K_by_Slack's_formula_in_W/(m_K)": null}, "structure": {"cell": {"a": 6.814, "c": 5.309}, "sites": [["Ce", "6h", 0.8207, 0.6414, 0.25], ["Al", "2c", "1/3", "2/3", 0.25]], "relaxed_in": "rVV10", "starting_structure": "a measured one from the Crystallography Open Database"}, "notes_on_the_results": {"notes": ["Sound, from the elastic constants by VASP's rVV10: in a polycrystal 3.26 km/s lengthwise and 1.76 in shear, from a bulk modulus of 45.2 GPa, a shear modulus of 21.7 GPa and a density of 6.96 g/cm³. Its acoustic impedance is 22.7 MRayl.", "The three waves' speeds in km/s are 3.67, 2.12 and 1.38 along a; 3.15, 1.38 and 1.38 along c. Over all directions they range from 1.38 to 3.67.", "Debye temperature: 193 K, from a mean speed of 1.93 km/s, which is over the single crystal's directions and weights the slowest waves most.", "Cahill's model gives 0.41 W/(m K) at 300 K for the conductivity that its lattice would have as a glass, which is roughly the least that it could have.", "In rVV10 it is a metal, whose electrons carry and scatter heat, so Slack's estimate is left out."]}, "run_times": {"this_calculation": ["The learned potential PET-OMat, finite-difference Hessian to precondition DFT's relaxation, 6 runs (8 atoms): 10 to 13 s each on 4 vCPUs (AMD EPYC), summing to 71 s.", "VASP, rVV10 relaxation in a fixed cell for the elastic constants, 6 runs (8 atoms, 1,300 k-points, spin-polarised): from 16 min (3 steps) to 4.9 h (5 steps) on 16 vCPUs, summing to 10 h.", "Together these used 162 vCPU-hours."]}}